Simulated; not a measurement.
{"formula": "BaLaAgO3", "space_group": "P2_1/m", "property": "band gap under pressure", "method": {"name": "r²SCAN, from cells of slightly less and more volume with the shape and atoms relaxed, at 0 K", "program": "dft", "known_error": "In our tests of r²SCAN on nine mostly stiff crystals without moments, the gap's dE/d ln V was on average 1.0 eV from the measured one and its dE/dP 7 meV per GPa, though a soft crystal's error per GPa can be many times that."}, "notes": ["The remaining notes are on the crystal's structure and ground state.", "r²SCAN puts Cu's and Ag's filled d levels too high, so such a compound's gap is typically 0.8 to 1.5 eV too narrow, and can close."], "caution": "Some of these results are doubtful; see the notes after them.", "values": {"gap_slope_with_pressure_meV_per_GPa": null, "gap_slope_with_log_volume_eV": null, "least_direct_gap_slope_with_log_volume_eV": null, "hydrostatic_bulk_modulus_GPa": 77.0}, "structure": {"cell": {"a": 7, "b": 3.85, "c": 9.408, "beta": 104.71}, "sites": [["Ag", "2e", 0.2066, 0.25, 0.0036], ["Ba", "2e", 0.4658, 0.25, 0.6853], ["La", "2e", 0.0314, 0.25, 0.3339], ["O", "2e", 0.151, 0.25, 0.7802], ["O", "2e", 0.299, 0.25, 0.2274], ["O", "2e", 0.799, 0.25, 0.5005]], "relaxed_in": "r²SCAN", "starting_structure": "a calculated one from the Alexandria database"}, "ground_state": {"method": "r²SCAN", "program": "dft", "energy_above_hull_meV_per_atom": 47, "band_gap_eV": 3.14, "magnetic_order": "none"}, "notes_on_the_results": {"notes": ["With 2% less and more volume (steps of 0.02 in ln V), and the shape and atoms relaxed, the pressure changes by +1.63 and −1.45 GPa, which is a bulk modulus of 77.0 GPa. Each 1% of volume changes a by 0.54%, b by 0.23% and c by 0.31%, and the angles too.", "The r²SCAN gap changes by +69 meV when squeezed and by −80 meV when stretched. Those make no single slope. The squeezed side alone gives a dE/d ln V of −3.46 eV and the stretched side −3.98, and neither counts as a result.", "The least direct gap changes by +67 meV when squeezed and by −77 meV when stretched. Those make no single slope. The squeezed side alone gives a dE/d ln V of −3.36 eV and the stretched side −3.85, and neither counts as a result."]}, "run_times": {"this_property": ["r²SCAN relaxation in a fixed cell, 9 runs (12 atoms, 150 k-points): from 11 s (4 steps) to 23 s (5 steps) on 16 vCPUs (AMD EPYC), summing to 2.8 min.", "r²SCAN single point with band energies, 3 runs (12 atoms): from 19 s (48 k-points, bands at 43 k-points) to 23 s (36 k-points, bands at 62 k-points) on 4 vCPUs (AMD EPYC), summing to 62 s.", "Together these used 48 vCPU-minutes."]}}